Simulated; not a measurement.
{"formula": "GeVO4", "space_group": "Cmmm", "property": "dielectric response", "method": {"name": "PBEsol+U (U = 2.4 eV on V) perturbation theory, at 0 K, in its magnetic order", "program": "dft", "known_error": "In our tests of PBEsol on magnetic insulators, nearly all with a U, the electronic permittivity was typically 17% above the measured one (17 crystals, whose mean errors ran from 5 to 40%), and the static one typically 15% off, mostly too high, and at worst by about 43% (19, many measured at room temperature)."}, "notes": ["The indices and the reflectance, at normal incidence, hold well below the gap and above the vibrations, and the polarisability is by Clausius and Mossotti's relation. A single permittivity is a mean over directions, and the single index and the reflectance follow from the mean electronic permittivity. The principal indices are listed lowest first, and the birefringence is their spread.", "Tensors have x along a and y in the plane of a and b, and a Born tensor is that of the atom at its site's listed position, with a row for each direction of the field. An element's sites are numbered in the structure's order.", "The listed frequencies are harmonic, at Γ and transverse, with each degenerate set given once. Stability away from Γ wasn't calculated.", "The remaining notes are on the crystal's structure and ground state.", "r²SCAN+U can choose the wrong magnetic order, or give one to a crystal that really has none.", "A U can give moments to a compound with one d electron that really has none, as it does the metal SrVO₃, and VO₂, whose ions really pair."], "caution": "Some of these results are doubtful; see the notes after them.", "structure": {"cell": {"a": 6.27, "b": 6.276, "c": 2.913}, "sites": [["Ge", "2a", 0, 0, 0], ["V", "2c", 0.5, 0, 0.5], ["O", "4g", 0.2986, 0, 0], ["O", "4j", 0, 0.1958, 0.5]], "relaxed_in": "r²SCAN+U (U = 1 eV on V)", "starting_structure": "a calculated one from the Open Quantum Materials Database"}, "values": {"static_permittivity": 43.2, "electronic_permittivity": 6.81, "ionic_permittivity": 36.4, "refractive_index": 2.61, "principal_refractive_indices": [2.417, 2.639, 2.76], "birefringence": 0.343, "reflectance_below_the_gap": 0.199, "electronic_polarisability_Å3_per_formula_unit": 9.06, "static_permittivity_tensor": [[14.8, 0, 0], [0, 87.3, 0], [0, 0, 27.5]], "electronic_permittivity_tensor": [[5.84, 0, 0], [0, 6.96, 0], [0, 0, 7.62]], "born_charges_e": [{"site": "Ge", "mean": 5.02, "tensor": [[5.32, 0, 0], [0, 5.27, 0], [0, 0, 4.47]]}, {"site": "V", "mean": 5.52, "tensor": [[2.99, 0, 0], [0, 6.59, 0], [0, 0, 6.98]]}, {"site": "O1", "mean": -2.52, "tensor": [[-2.78, 0, 0], [0, -1.48, 0], [0, 0, -3.3]]}, {"site": "O2", "mean": -2.75, "tensor": [[-1.38, 0, 0], [0, -4.46, 0], [0, 0, -2.42]]}], "infrared_active_frequencies_cm-1": [172, 177, 323, 391, 396, 399, 517, 583, 666], "permittivity_that_each_adds": [25.3, 1.1, 2.41, 0.03, 0.08, 5.37, 1.42, 0.17, 0.56], "other_optical_frequencies_cm-1": [154, 447, 466, 515, 597, 800], "highest_polar_longitudinal_frequency_cm-1": 793}, "ground_state": {"method": "r²SCAN+U", "program": "dft", "energy_above_hull_meV_per_atom": 4, "magnetic_order": "antiferromagnetic"}, "notes_on_the_results": {"notes": ["Perturbation theory here doesn't take r²SCAN+U with spin, so the crystal was relaxed again in PBEsol+U, with a U of 2.4 eV on V. These results are for that crystal, and the structure that is given is the one from which it began. The new cell is 0.4% larger, and its gap on the k-mesh is 1.42 eV.", "Of the 36.4 that the ions add to the mean permittivity, 25.3 comes from the vibration at 172 cm⁻¹ (kinetic energy 66% O, 23% V and 11% Ge) and 5.37 from that at 399 cm⁻¹ (66% O, 21% Ge and 13% V). The polar vibrations' mean frequency, weighted by what each adds and taken over inverse squares, is 195 cm⁻¹.", "The lowest optical vibration's kinetic energy is 100% O, and the highest one's 100% O.", "With so narrow a gap the electronic permittivity can be far off.", "The structure's symmetry forbids piezoelectricity."]}, "run_times": {"this_property": ["PBEsol+U single point, 5 runs (12 atoms, spin-polarised): from 2 s (45 k-points, light settings) to 7 s (7×7×7 k-mesh) on 4 vCPUs (AMD EPYC), summing to 17 s.", "PBEsol+U search for the lowest filling of the orbitals, 2 runs (12 atoms, 3×3×3 k-mesh, spin-polarised, light settings): 1 to 6 s each on 4 vCPUs (AMD EPYC).", "PBEsol+U relaxation (12 atoms, 72 k-points, spin-polarised, 5 steps): 9 s on 4 vCPUs (AMD EPYC).", "PBEsol+U single point with band energies (12 atoms, 7×7×7 k-mesh, bands at 109 k-points, spin-polarised): 10 s on 16 vCPUs (AMD EPYC).", "PBEsol+U single point with band energies (12 atoms, 7×7×7 k-mesh, bands at 54 k-points, spin-polarised): 11 s on 4 vCPUs (AMD EPYC).", "PBEsol+U DFPT Γ-point phonons, permittivity and Born charges with their ground state (12 atoms, 192 k-points, 384-point k-mesh for the field's response in a reduced basis, spin-polarised): 4.7 min on 16 vCPUs (AMD EPYC).", "Together these used 81 vCPU-minutes."]}}